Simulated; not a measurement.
{"formula": "PbS2", "space_group": "I4/mcm", "property": "elastic stiffness", "method": {"name": "r²SCAN, from the stresses under strains of about 1% with the atoms relaxed, at 0 K", "program": "dft", "known_error": "In our tests of r²SCAN on semiconductors and insulators without moments, the bulk modulus was typically 6% from the measured one (167 crystals), and the shear modulus 4%, mostly too high (57)."}, "notes": ["The constants are the independent ones, in Voigt's notation, with x along a and y in the plane of a and b.", "The first three moduli are a polycrystal's, as Hill's means of Reuss's and Voigt's bounds, and they give the sound speeds and the Debye temperature. The hydrostatic bulk modulus is a single crystal's, in the limit of zero pressure. The minimum conductivity is Cahill's estimate of what vibrations alone would carry in the same solid fully disordered, at high temperature, and isn't the crystal's.", "An elastically stable crystal can still have unstable vibrations.", "The values leave out spin–orbit coupling.", "The remaining notes are on the crystal's structure and ground state.", "Without spin–orbit coupling, the gap in r²SCAN of a compound of Pb, Bi or Po can be far wider than the real one, as it is in PbTe and Bi₂Te₃.", "With spin–orbit coupling a gap in r²SCAN is usually too narrow, so it needn't be nearer the real one than the gap without."], "structure": {"cell": {"a": 6.153, "c": 7.552}, "sites": [["Pb", "4a", 0, 0, 0.25], ["S", "8h", 0.1194, 0.6194, 0]], "relaxed_in": "r²SCAN", "starting_structure": "a calculated one from the Materials Project"}, "values": {"bulk_modulus_GPa": 57.6, "shear_modulus_GPa": 24.6, "young_modulus_GPa": 64.5, "poisson_ratio": 0.31, "elastically_stable": true, "elastic_constants_GPa": {"C11": 82.4, "C12": 59.7, "C13": 37.5, "C33": 86.3, "C44": 26.1, "C66": 43.0}, "density_g_per_cm3": 6.3, "hydrostatic_bulk_modulus_GPa": 57.3, "bulk_modulus_bounds_GPa": [57.3, 57.8], "shear_modulus_bounds_GPa": [22.3, 26.8], "universal_anisotropy_index": 1.0, "bulk_over_shear_modulus": 2.34, "young_moduli_along_x_y_z_GPa": [37.6, 37.6, 66.5], "linear_compressibilities_along_x_y_z_per_TPa": [5.16, 5.16, 7.1], "longitudinal_sound_speed_km_per_s": 3.79, "transverse_sound_speed_km_per_s": 1.97, "mean_sound_speed_km_per_s": 2.21, "debye_temperature_K": 229, "minimum_lattice_thermal_conductivity_W_per_m_K": 0.52}, "ground_state": {"method": "r²SCAN", "program": "dft", "energy_above_hull_meV_per_atom": 45, "magnetic_order": "none"}, "run_times": {"this_property": ["r²SCAN relaxation in a fixed cell for the elastic constants, 4 runs (6 atoms, 7×7×7 k-mesh, 3 steps): 7 to 8 s each on 16 vCPUs (AMD EPYC), summing to 30 s."]}}